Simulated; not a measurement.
{"formula": "MnCo", "space_group": "Pm-3m", "property": "optical response and colour of a metal", "method": {"name": "r²SCAN", "program": "dft", "known_error": "In our tests on 21 metals, its reflectance near 633 nm missed the measured one by 4 percentage points in the median, but by 19 to 28 in copper, TiN and AuAl₂, and in an earlier test by 38 in VN."}, "notes": ["The spectrum is that of independent particles, without local fields or spin–orbit coupling. The free electrons' damping isn't calculated, but taken as 0.1 eV. The transitions between bands are smeared by 0.1 eV, and their lifetimes, which would smooth peaks and dips, are left out.", "A reflectance is a flat surface's at normal incidence, and the colour is that of its mirror reflection in daylight. They and ε are means over polarisations. The film is free-standing and has that mean ε, and the sunlight is AM1.5G. The sphere is far smaller than the wavelength, and a value for a range is a mean over photon energy. The dip is the lowest clear local minimum from 390 to 750 nm, and its place is only rough.", "These are the figures of the magnetic order that is given, and can change much with that order. The plasma energy and colour can be far off if the moments are false.", "The lowest plasmon is taken as the first energy at which ε₁ rises through zero with an ε₂ under 2, or under 5 if that zero is sharp. The strongest peak of energy loss can lie far higher.", "The remaining notes are on the crystal's structure and ground state.", "r²SCAN puts the magnetic metals Cr, Fe and Co too low in energy beside many of their compounds, so one that has been made can seem unstable, most of all where that element is among its competing phases.", "r²SCAN can give a metal moments that are too large, or that the real one lacks, and can choose the wrong order.", "r²SCAN's large moments on Mn made several metals' volumes over 5% too large in our tests."], "structure": {"cell": {"a": 2.841}, "sites": [["Mn", "1a", 0, 0, 0], ["Co", "1b", 0.5, 0.5, 0.5]], "relaxed_in": "r²SCAN", "starting_structure": "a calculated one from the Materials Project"}, "values": {"unscreened_plasma_energy_of_free_electrons_eV": 5.62, "lowest_plasmon_eV": 7.91, "interband_onset_eV": null, "reflectance_percent": {"450 nm": 55, "550 nm": 47, "633 nm": 42, "650 nm": 42}, "permittivity_at_633_nm": {"ε1": 9.1, "ε2": 14}, "dip_in_reflectance": {"wavelength_nm": 700, "reflectance_percent": 41}, "interband_ε2": {"0.5 eV": 31, "0.75 eV": 31, "1 eV": 21, "1.25 eV": 15, "1.5 eV": 12, "2 eV": 14, "3 eV": 27, "5 eV": 5.9}, "colour_CIELAB": {"L*": 74, "a*": -1, "b*": -8, "C*": 9}, "sunlight_absorbed_by_an_opaque_piece_percent": 43, "daylight_through_a_10_nm_film_percent": 24, "absorption_of_a_small_sphere_in_water_um2_per_um3": {"400 to 700 nm": 8.9, "700 to 1350 nm": 8.1}, "mean_interband_ε2_from_800_to_2500_nm": 21}, "ground_state": {"method": "r²SCAN", "program": "dft", "energy_above_hull_meV_per_atom": 71, "magnetic_order": "ferromagnetic"}, "notes_on_the_results": {"notes": ["The mean ε₁ first rises through zero at 1.54 eV, but with an ε₂ of 13 that is too damped to count as a plasmon. The lowest zero that is sharp, or has little loss, is the plasmon at 7.91 eV.", "Up to 8 eV, the mean ε₂ of the transitions between bands has a local peak of 28 at 3.1 eV. It is already over 1 at 0.3 eV, the lowest energy that is looked at, so no onset is given. A clear window, in which it stays under 1 just above the plasmon, is looked for only where the plasmon lies under 5 eV.", "Between 0.5 and 5 eV, a small sphere of it in water absorbs with its most prominent peak at 1.52 eV, where its cross-section for each volume is 12 μm² per μm³ and ε is −0.69 + 13i. By 5 eV that cross-section has risen further, to 69. The sphere's plasmon needs ε₁ near −3.5 and a small ε₂."]}, "run_times": {"this_property": ["r²SCAN single point with independent-particle optics (2 atoms, 9,826 k-points, 19 empty bands, spin-polarised): 1.9 min on 4 vCPUs (AMD EPYC)."]}}